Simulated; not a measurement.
{"material": "SrSnO₃/Sr₀.₅Ca₀.₅Zr₀.₇₅Sn₀.₂₅O₃ on Sr₀.₅Ca₀.₅Zr₀.₇₅Sn₀.₂₅O₃(001)", "family": "junctions of perovskite oxides", "design": {"substrate": "Sr0.5Ca0.5Zr0.75Sn0.25O3", "face": "001", "first": "SrSnO3", "second": "Sr0.5Ca0.5Zr0.75Sn0.25O3"}, "junction": "SrSnO₃/Sr₀.₅Ca₀.₅Zr₀.₇₅Sn₀.₂₅O₃ on Sr₀.₅Ca₀.₅Zr₀.₇₅Sn₀.₂₅O₃(001)", "structure": "perovskite", "substrate": "Sr₀.₅Ca₀.₅Zr₀.₇₅Sn₀.₂₅O₃", "face": "(001)", "method": {"program": "dft", "version": "0.2.0 for most permittivities and relaxations of superlattices", "settings": "PAW at 520 eV. Each layer is relaxed in r²SCAN as a strained bulk crystal. Its band edges are those of a dielectric-dependent hybrid, which is PBE0 with its share of exact exchange set once to the inverse of the layer's electronic permittivity in r²SCAN. r²SCAN adds the shifts from a finer k-mesh and from spin–orbit coupling. The potentials at the atoms of an r²SCAN superlattice line up the two layers, whose middles are held while the interfaces relax, and the barriers are the mean of its two interfaces'."}, "check_against_measurements": {"summary": "The barrier for holes was compared with five measured junctions (Schafranek et al., 2011; Treske et al., 2015; Baniecki et al., 2017; Kim et al., 2019; Hoffmann et al., 2026), which are too few for a verdict. Two of the five are photoemission values that their authors think 0.3 and 0.4 eV too small, and two more junctions were left out since laboratories disagree. Its mean error was 0.58 eV in a value, more than the measured values' mean size of 0.34 eV, and 0.43 eV in a change between two junctions, which beats predicting no change (0.73 eV) only through one of the five. Two barriers calculated as 1.1 eV were measured as 0.16 and 0.30 eV, and one calculated as −0.54 eV as 0.15 eV. HSE06, which hadn't been chosen beforehand, did better on the same five, with 0.37 eV in a value and 0.16 eV in a change. The barrier for electrons did worse than predicting no change, with a mean error of 1.2 eV on six junctions, whose values were derived from valence offsets and gaps, or from tunnelling fits that their authors call underestimates (Kim et al., 2017 and 2019; Cho et al., 2021). Alloys and the gaps are unchecked.", "properties": {"barrier for holes": {"bar": "missed, with too few cases, an error in a change of 0.43 eV, against a bar of 0.35 and 0.73 for predicting no change, and an error in a value of 0.58 eV, against a bar of 0.17", "least_change_taken_as_resolved": "0.75 eV"}}, "failed": {"barrier for electrons": "an error in a change of 0.83 eV, against a bar of 0.13 and 0.27 for predicting no change"}}, "warnings": "An alloy is one small ordered cell, the interfaces are undoped, and the atoms don't vibrate. Whether a layer could be grown, or would relax its strain, separate or take another structure, is untested. Each bulk layer keeps a centre of inversion, so a ferroelectric is calculated unpolarised. The superlattice's free planes can polarise. In five junctions with a titanate, barring their moves in the plane changed the r²SCAN line-up by up to 0.05 eV. Relaxed in the DFT code's r²SCAN, eleven alloys' lattice constants lay from 0.1% below to 0.8% above the interpolated ones, so an alloy's strains can be out by that much. Two B cations in equal amounts are in rock-salt order, whose gap may be far from a random alloy's. The layers share an AO plane at one interface and a BO₂ plane at the other, and the barriers are the mean of the two. Those planes leave no charge even where the cations' valences differ, so any electron gas is left out.", "definitions": "The barrier for electrons is the second layer's conduction edge less the first's, and that for holes is the first's valence edge less the second's. Of the four methods, the last is the result, and the only one that the check against measurements speaks of. The substrate only sets the lattice in the plane. Strain is positive under tension, against a lattice that in an alloy is interpolated linearly between calculated ones.", "barriers_from_the_first_layer_into_the_second_eV": {"r²SCAN": {"electrons": 1.963, "holes": 0.082}, "HSE06": {"electrons": 2.183, "holes": 0.018}, "dielectric-dependent hybrid": {"electrons": 2.191, "holes": -0.046}, "that hybrid with spin–orbit coupling": {"electrons": 2.184, "holes": -0.048}}, "calculated_alignment": "between straddling and staggered, as one barrier is under 0.1 eV", "layers": [{"material": "SrSnO₃", "is_an_ordered_model_of_an_alloy": false, "strains_along_the_cell_vectors_in_the_plane_percent": [-0.03, -0.03], "principal_strains_in_the_plane_percent": [-0.03, -0.03], "strain_along_the_growth_percent": -0.03, "mean_bonds_A": {"Sn–O": 2.06}, "mean_B_O_B_angles_degrees": {"in the plane": 158.2, "across the plane": 158.1}, "electronic_permittivity_r2scan": 3.98, "share_of_exact_exchange": 0.251, "orbitals_of_the_edges_r2scan": {"valence": {"O 2p": 0.992, "Sr 4p": 0.006}, "conduction": {"O 2s": 0.237, "O 2p": 0.208, "Sn 5s": 0.456, "Sr 4s": 0.007, "Sr 5s": 0.092}}, "gap_eV": {"r²SCAN": 2.636, "HSE06": 3.548, "dielectric-dependent hybrid": 4.282, "that hybrid with spin–orbit coupling": 4.287}, "structure_before_relaxing_A": {"symbols": ["O", "O", "O", "O", "O", "O", "O", "O", "O", "O", "O", "O", "Sn", "Sn", "Sn", "Sn", "Sr", "Sr", "Sr", "Sr"], "cell": [[5.721, 0.0, 0.0], [0.0, 5.721, 0.0], [0.0, 0.0, 8.095698]], "positions": [[1.287225, 1.573275, -0.202381], [4.147725, 1.287225, 0.202381], [1.573275, 4.433775, -0.202381], [4.433775, 4.147725, 0.202381], [0.286066, 0.0, 2.023924], [2.574434, 2.8605, 2.023924], [1.287225, 1.573275, 4.25023], [4.147725, 1.287225, 3.845468], [1.573275, 4.433775, 4.25023], [4.433775, 4.147725, 3.845468], [-0.286066, 0.0, 6.071773], [3.146566, 2.8605, 6.071773], [0.0, 0.0, 0.0], [2.8605, 2.8605, 0.0], [0.0, 0.0, 4.047849], [2.8605, 2.8605, 4.047849], [2.8605, 0.0, 2.023924], [0.0, 2.8605, 2.023924], [2.8605, 0.0, 6.071773], [0.0, 2.8605, 6.071773]]}, "structure_after_relaxing_A": {"symbols": ["O", "O", "O", "O", "O", "O", "O", "O", "O", "O", "O", "O", "Sn", "Sn", "Sn", "Sn", "Sr", "Sr", "Sr", "Sr"], "cell": [[5.721, 0.0, 0.0], [0.0, 5.721, 0.0], [0.0, 0.0, 8.091704]], "positions": [[1.242507, 1.616191, 7.806202], [4.103007, 1.244309, 0.285502], [1.617993, 4.476691, 7.806202], [4.478493, 4.104809, 0.285502], [0.383284, 0.075822, 2.022926], [2.477216, 2.936322, 2.022926], [1.242507, 1.616191, 4.331354], [4.103007, 1.244309, 3.76035], [1.617993, 4.476691, 4.331354], [4.478493, 4.104809, 3.76035], [5.337716, -0.075822, 6.068778], [3.243784, 2.784678, 6.068778], [0.0, 0.0, -0.0], [2.8605, 2.8605, -0.0], [-0.0, 0.0, 4.045852], [2.8605, 2.8605, 4.045852], [2.891604, -0.151557, 2.022926], [-0.031104, 2.708943, 2.022926], [2.829396, 0.151557, 6.068778], [0.031104, 3.012057, 6.068778]]}}, {"material": "Sr₀.₅Ca₀.₅Zr₀.₇₅Sn₀.₂₅O₃", "is_an_ordered_model_of_an_alloy": true, "strains_along_the_cell_vectors_in_the_plane_percent": [0.0, 0.0], "principal_strains_in_the_plane_percent": [0.0, 0.0], "strain_along_the_growth_percent": 0.22, "mean_bonds_A": {"Zr–O": 2.096, "Sn–O": 2.073}, "mean_B_O_B_angles_degrees": {"in the plane": 151.3, "across the plane": 151.1}, "electronic_permittivity_r2scan": 4.15, "share_of_exact_exchange": 0.241, "orbitals_of_the_edges_r2scan": {"valence": {"O 2p": 0.989}, "conduction": {"O 2p": 0.04, "Zr 4d": 0.957}}, "gap_eV": {"r²SCAN": 4.68, "HSE06": 5.749, "dielectric-dependent hybrid": 6.426, "that hybrid with spin–orbit coupling": 6.423}, "structure_before_relaxing_A": {"symbols": ["O", "O", "O", "O", "O", "O", "O", "O", "O", "O", "O", "O", "Zr", "Zr", "Zr", "Sn", "Sr", "Ca", "Sr", "Ca"], "cell": [[5.721, 0.0, 0.0], [0.0, 5.721, 0.0], [0.0, 0.0, 8.09]], "positions": [[1.287225, 1.573275, -0.202268], [4.147725, 1.287225, 0.202268], [1.573275, 4.433775, -0.202268], [4.433775, 4.147725, 0.202268], [0.286025, 0.0, 2.0225], [2.574475, 2.8605, 2.0225], [1.287225, 1.573275, 4.247268], [4.147725, 1.287225, 3.842732], [1.573275, 4.433775, 4.247268], [4.433775, 4.147725, 3.842732], [-0.286025, 0.0, 6.0675], [3.146525, 2.8605, 6.0675], [0.0, 0.0, 0.0], [2.8605, 2.8605, 0.0], [0.0, 0.0, 4.045], [2.8605, 2.8605, 4.045], [2.8605, 0.0, 2.0225], [0.0, 2.8605, 2.0225], [2.8605, 0.0, 6.0675], [0.0, 2.8605, 6.0675]]}, "structure_after_relaxing_A": {"symbols": ["O", "O", "O", "O", "O", "O", "O", "O", "O", "O", "O", "O", "Zr", "Zr", "Zr", "Sn", "Sr", "Ca", "Sr", "Ca"], "cell": [[5.721, 0.0, 0.0], [0.0, 5.721, 0.0], [0.00045, 0.023821, 8.10761]], "positions": [[1.143151, 1.744307, 7.669863], [4.009759, 1.152088, 0.274727], [1.711692, 4.592732, 7.832883], [4.5783, 4.000514, 0.437747], [0.430525, 0.274292, 2.029185], [2.323005, 2.906331, 2.045055], [1.189745, 1.703227, 4.484973], [4.047513, 1.220453, 3.766906], [1.673937, 4.524368, 4.340704], [4.531705, 4.041593, 3.622637], [5.290926, -0.250471, 6.078425], [3.398445, 2.838489, 6.062556], [0.0, 0.0, 0.0], [2.8605, 2.8605, 0.0], [0.000225, 0.01191, 4.053805], [2.860725, 2.87241, 4.053805], [2.892806, -0.199786, 2.040962], [-0.036123, 2.655482, 2.049078], [2.828645, 0.223607, 6.066648], [0.036573, 3.089338, 6.058532]]}}], "superlattice": {"thicknesses_A": {"Sr₀.₅Ca₀.₅Zr₀.₇₅Sn₀.₂₅O₃": 22.3, "SrSnO₃": 26.3}, "atoms_held": [1, 3, 6, 8, 11, 14, 17, 20, 23, 26, 29, 31, 34, 36, 39, 42, 45, 48, 51, 53, 56, 59, 63, 66, 70, 73, 76, 79, 82, 85, 89, 92, 95, 98, 102, 105, 108, 111, 115, 118], "structure_before_relaxing_A": {"symbols": ["O", "O", "O", "O", "O", "O", "O", "O", "O", "O", "O", "O", "O", "O", "O", "O", "O", "O", "O", "O", "O", "O", "O", "O", "O", "O", "O", "O", "O", "O", "O", "O", "O", "Zr", "Zr", "Zr", "Zr", "Zr", "Zr", "Zr", "Zr", "Sn", "Sn", "Sn", "Sr", "Sr", "Sr", "Ca", "Ca", "Ca", "Sr", "Sr", "Ca", "Ca", "Ca", "O", "O", "O", "O", "O", "O", "O", "O", "O", "O", "O", "O", "O", "O", "O", "O", "O", "O", "O", "O", "O", "O", "O", "O", "O", "O", "O", "O", "O", "O", "O", "O", "O", "O", "O", "O", "O", "O", "O", "Sn", "Sn", "Sn", "Sn", "Sn", "Sn", "Sn", "Sn", "Sn", "Sn", "Sn", "Sn", "Sn", "Sr", "Sr", "Sr", "Sr", "Sr", "Sr", "Sr", "Sr", "Sr", "Sr", "Sr", "Sr", "Sr"], "cell": [[5.721, 0.0, 0.0], [0.0, 5.721, 0.0], [0.001237, 0.065508, 48.593965]], "positions": [[1.143938, 1.785994, 48.156218], [1.143151, 1.744307, 7.669863], [1.143601, 1.768128, 15.777473], [4.010209, 1.175909, 8.382337], [4.010659, 1.19973, 16.489947], [1.712479, 4.634419, 48.319238], [1.711692, 4.592732, 7.832883], [1.712142, 4.616553, 15.940493], [4.57875, 4.024335, 8.545357], [4.5792, 4.048156, 16.652967], [0.430525, 0.274292, 2.029185], [0.430975, 0.298113, 10.136795], [0.431425, 0.321934, 18.244405], [2.323005, 2.906331, 2.045055], [2.323455, 2.930152, 10.152665], [2.323905, 2.953973, 18.260275], [1.189745, 1.703227, 4.484973], [1.190195, 1.727048, 12.592583], [1.190645, 1.750869, 20.700193], [4.047513, 1.220453, 3.766906], [4.047963, 1.244274, 11.874516], [4.048413, 1.268095, 19.982126], [1.673937, 4.524368, 4.340704], [1.674387, 4.548189, 12.448314], [1.674837, 4.57201, 20.555924], [4.531705, 4.041593, 3.622637], [4.532155, 4.065414, 11.730247], [4.532605, 4.089235, 19.837857], [5.290926, 5.470529, 6.078425], [5.291376, 5.49435, 14.186035], [3.398445, 2.838489, 6.062556], [3.398895, 2.86231, 14.170166], [3.399345, 2.886131, 22.277776], [-0.0, 0.0, -0.0], [0.00045, 0.023821, 8.10761], [0.0009, 0.047642, 16.21522], [2.86095, 2.884321, 8.10761], [2.8614, 2.908142, 16.21522], [0.000225, 0.01191, 4.053805], [0.000675, 0.035731, 12.161415], [0.001125, 0.059552, 20.269025], [2.860725, 2.87241, 4.053805], [2.861175, 2.896231, 12.161415], [2.861625, 2.920052, 20.269025], [2.892806, 5.521214, 2.040962], [2.893256, 5.545035, 10.148572], [2.893706, 5.568856, 18.256182], [5.684877, 2.655482, 2.049078], [5.685327, 2.679303, 10.156688], [5.685777, 2.703124, 18.264298], [2.828645, 0.223607, 6.066648], [2.829095, 0.247428, 14.174258], [0.036573, 3.089338, 6.058532], [0.037023, 3.113159, 14.166142], [0.037473, 3.13698, 22.273752], [1.243744, 1.681699, 24.033352], [1.243744, 1.681699, 32.125055], [1.243744, 1.681699, 40.216759], [4.104244, 1.309817, 24.604355], [4.104244, 1.309817, 32.696059], [4.104244, 1.309817, 40.787764], [4.103007, 1.244309, 0.285502], [1.61923, 4.542199, 24.033352], [1.61923, 4.542199, 32.125055], [1.61923, 4.542199, 40.216759], [4.479731, 4.170317, 24.604355], [4.479731, 4.170317, 32.696059], [4.479731, 4.170317, 40.787764], [4.478493, 4.104809, 0.285502], [0.384522, 0.14133, 26.34178], [0.384522, 0.14133, 34.433483], [0.384522, 0.14133, 42.525188], [2.478453, 3.00183, 26.34178], [2.478453, 3.00183, 34.433483], [2.478453, 3.00183, 42.525188], [1.243744, 1.681699, 28.650207], [1.243744, 1.681699, 36.741912], [1.243744, 1.681699, 44.833615], [4.104244, 1.309817, 28.079204], [4.104244, 1.309817, 36.170908], [4.104244, 1.309817, 44.262612], [1.61923, 4.542199, 28.650207], [1.61923, 4.542199, 36.741912], [1.61923, 4.542199, 44.833615], [4.479731, 4.170317, 28.079204], [4.479731, 4.170317, 36.170908], [4.479731, 4.170317, 44.262612], [5.338954, 5.710686, 22.295927], [5.338954, 5.710686, 30.387631], [5.338954, 5.710686, 38.479336], [5.338954, 5.710686, 46.57104], [3.245021, 2.850186, 30.387631], [3.245021, 2.850186, 38.479336], [3.245021, 2.850186, 46.57104], [0.001238, 0.065508, 24.318853], [0.001238, 0.065508, 32.410557], [0.001238, 0.065508, 40.502261], [2.861738, 2.926008, 24.318853], [2.861738, 2.926008, 32.410557], [2.861738, 2.926008, 40.502261], [2.8605, 2.8605, 0.0], [0.001238, 0.065508, 28.364706], [0.001238, 0.065508, 36.45641], [0.001238, 0.065508, 44.548114], [2.861737, 2.926008, 28.364706], [2.861738, 2.926008, 36.45641], [2.861738, 2.926008, 44.548114], [2.892842, 5.634951, 26.34178], [2.892842, 5.634951, 34.433483], [2.892842, 5.634951, 42.525188], [5.691134, 2.774451, 26.34178], [5.691133, 2.774451, 34.433483], [5.691134, 2.774451, 42.525188], [2.830634, 0.217065, 22.295927], [2.830634, 0.217065, 30.387631], [2.830634, 0.217065, 38.479336], [2.830634, 0.217065, 46.57104], [0.032342, 3.077565, 30.387631], [0.032342, 3.077565, 38.479336], [0.032342, 3.077565, 46.57104]]}, "structure_after_relaxing_A": {"symbols": ["O", "O", "O", "O", "O", "O", "O", "O", "O", "O", "O", "O", "O", "O", "O", "O", "O", "O", "O", "O", "O", "O", "O", "O", "O", "O", "O", "O", "O", "O", "O", "O", "O", "Zr", "Zr", "Zr", "Zr", "Zr", "Zr", "Zr", "Zr", "Sn", "Sn", "Sn", "Sr", "Sr", "Sr", "Ca", "Ca", "Ca", "Sr", "Sr", "Ca", "Ca", "Ca", "O", "O", "O", "O", "O", "O", "O", "O", "O", "O", "O", "O", "O", "O", "O", "O", "O", "O", "O", "O", "O", "O", "O", "O", "O", "O", "O", "O", "O", "O", "O", "O", "O", "O", "O", "O", "O", "O", "O", "Sn", "Sn", "Sn", "Sn", "Sn", "Sn", "Sn", "Sn", "Sn", "Sn", "Sn", "Sn", "Sn", "Sr", "Sr", "Sr", "Sr", "Sr", "Sr", "Sr", "Sr", "Sr", "Sr", "Sr", "Sr", "Sr"], "cell": [[5.721, 0.0, 0.0], [0.0, 5.721, 0.0], [0.001237, 0.065508, 48.593965]], "positions": [[1.245275, 1.715473, 48.277418], [1.143151, 1.744307, 7.669863], [1.14429, 1.76809, 15.778811], [4.010209, 1.175909, 8.382337], [4.007684, 1.200125, 16.490776], [1.679515, 4.578716, 48.340124], [1.711692, 4.592732, 7.832883], [1.710457, 4.618655, 15.944769], [4.57875, 4.024335, 8.545357], [4.578301, 4.0512, 16.665378], [0.416097, 0.244125, 2.039701], [0.430975, 0.298113, 10.136795], [0.425693, 0.329272, 18.256631], [2.299866, 2.930754, 2.047552], [2.323455, 2.930152, 10.152665], [2.323833, 2.95858, 18.266536], [1.191558, 1.702474, 4.475843], [1.190195, 1.727048, 12.592583], [1.178869, 1.772499, 20.710283], [4.045225, 1.219734, 3.762393], [4.047963, 1.244274, 11.874516], [4.04188, 1.276673, 19.990109], [1.674236, 4.523197, 4.349324], [1.674387, 4.548189, 12.448314], [1.680717, 4.588344, 20.556347], [4.532357, 4.038261, 3.617173], [4.532155, 4.065414, 11.730247], [4.526733, 4.099849, 19.877545], [5.286454, 5.468136, 6.080243], [5.291376, 5.49435, 14.186035], [3.400312, 2.835752, 6.06199], [3.398895, 2.86231, 14.170166], [3.402636, 2.865448, 22.292924], [0.013363, 0.006189, 0.019436], [0.00045, 0.023821, 8.10761], [-0.000221, 0.051705, 16.219793], [2.86095, 2.884321, 8.10761], [2.860614, 2.910335, 16.219584], [-0.002531, 0.007944, 4.058987], [0.000675, 0.035731, 12.161415], [0.00325, 0.074287, 20.282547], [2.863379, 2.875578, 4.051953], [2.861175, 2.896231, 12.161415], [2.851768, 2.923088, 20.279911], [2.884147, 5.536775, 2.025719], [2.893256, 5.545035, 10.148572], [2.893241, 5.572771, 18.266034], [5.669156, 2.647243, 2.031214], [5.685327, 2.679303, 10.156688], [5.681533, 2.713807, 18.289592], [2.827485, 0.225988, 6.067132], [2.829095, 0.247428, 14.174258], [0.039492, 3.088106, 6.056627], [0.037023, 3.113159, 14.166142], [0.04872, 3.151065, 22.330923], [1.188605, 1.725294, 23.934525], [1.243744, 1.681699, 32.125055], [1.244483, 1.68179, 40.214016], [4.062245, 1.275199, 24.598786], [4.104244, 1.309817, 32.696059], [4.105382, 1.310987, 40.787108], [4.081789, 1.246332, 0.309201], [1.611102, 4.531693, 23.991468], [1.61923, 4.542199, 32.125055], [1.619076, 4.542443, 40.216528], [4.481361, 4.155195, 24.645445], [4.479731, 4.170317, 32.696059], [4.479891, 4.171808, 40.786666], [4.523195, 4.043402, 0.396245], [0.399966, 0.160655, 26.322672], [0.384522, 0.14133, 34.433483], [0.388699, 0.147483, 42.522746], [2.463003, 2.982, 26.323093], [2.478453, 3.00183, 34.433483], [2.475846, 3.001393, 42.526715], [1.245207, 1.674324, 28.653432], [1.243744, 1.681699, 36.741912], [1.254183, 1.676619, 44.84109], [4.105658, 1.303105, 28.072108], [4.104244, 1.309817, 36.170908], [4.107296, 1.316517, 44.261981], [1.620385, 4.537442, 28.635775], [1.61923, 4.542199, 36.741912], [1.618267, 4.541843, 44.836474], [4.479658, 4.166358, 28.065022], [4.479731, 4.170317, 36.170908], [4.478457, 4.173508, 44.239944], [5.317985, 5.572106, 22.31206], [5.3413, 5.705193, 30.382342], [5.338954, 5.710686, 38.479336], [5.34764, 5.698718, 46.557905], [3.24291, 2.851154, 30.380964], [3.245021, 2.850186, 38.479336], [3.269676, 2.873009, 46.581471], [-0.012745, 0.061724, 24.305856], [0.001238, 0.065508, 32.410557], [0.001881, 0.066255, 40.500771], [2.866819, 2.925146, 24.289908], [2.861738, 2.926008, 32.410557], [2.861535, 2.926638, 40.503913], [2.856243, 2.86373, 0.03856], [0.003977, 0.061479, 28.354688], [0.001238, 0.065508, 36.45641], [-0.001532, 0.064601, 44.540556], [2.859703, 2.91695, 28.351343], [2.861738, 2.926008, 36.45641], [2.86831, 2.932813, 44.554081], [2.899829, 5.610755, 26.344931], [2.892842, 5.634951, 34.433483], [2.894195, 5.636883, 42.523701], [5.687475, 2.762981, 26.328948], [5.691133, 2.774451, 34.433483], [5.692641, 2.774273, 42.519437], [2.831743, 0.250901, 22.316195], [2.830306, 0.213235, 30.383622], [2.830634, 0.217065, 38.479336], [2.830495, 0.24069, 46.552154], [0.032014, 3.075157, 30.384288], [0.032342, 3.077565, 38.479336], [0.041916, 3.077077, 46.555611]]}}, "run_times": ["r²SCAN relaxation of a strained layer in the DFT code, 4 runs (20 atoms): 44 to 53 s each on 16 vCPUs (AMD EPYC, Intel Xeon).", "r²SCAN bands and permittivity of a strained layer in the DFT code, 2 runs (20 atoms): 55 to 219 s each on 16 vCPUs (AMD EPYC, Intel Xeon).", "r²SCAN, HSE06, dielectric-dependent hybrid and spin–orbit levels of a strained layer in the DFT code, 2 runs (20 atoms): 121 to 173 s each on 16 vCPUs (AMD EPYC).", "r²SCAN relaxation of the superlattice (120 atoms): 481 s on 16 vCPUs (Intel Xeon)."]}